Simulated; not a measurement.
{"formula": "MgIn12Bi3", "space_group": "P4/mmm", "property": "relaxed structure and formation energy", "method": {"name": "r²SCAN", "program": "dft", "known_error": "On alloys and other crystals with few anions or none in our tests, it missed measured formation enthalpies by 0.05 eV per atom and volumes by 1.5% on average. Its competing phases and elements may have used any of our builds. Put on one zero, their energies agreed within 0.13 meV per atom in nine of ten, but about one magnetic run in fifty ended in another state."}, "notes": ["DFT took every step of the relaxation. No distortion of lower symmetry was looked for, except any that an order of spins or orbitals brings, so the crystal may be unstable against one.", "The hull is built from a list of measured and predicted phases of these elements, in the same method. Most of those were relaxed by a learned potential and then loosely by DFT, which in a few left the potential's cell as it was.", "Without spin–orbit coupling, which lowers free atoms of Tl, Pb, Bi and Po, the cohesive energy is too high.", "The states at the Fermi level are averaged over about 0.1 eV.", "A label such as In1 counts that element's sites, in the structure's order.", "The formation energy is relative to hcp Mg, tetragonal In and rhombohedral Bi.", "Our list of phases has no other structure of this formula, so none was compared."], "values": {"formation_energy_eV_per_atom": 0.024, "energy_above_hull_meV_per_atom": 95, "cohesive_energy_eV_per_atom": 2.31, "band_gap_eV": 0.0, "states_at_fermi_level_per_eV_per_atom": 0.44, "unenhanced_sommerfeld_coefficient_mJ_per_K2_per_mol_of_atoms": 1.04, "density_g_per_cm3": 7.67, "volume_Å3_per_atom": 27.45, "magnetic_order": "none", "formation_energy_with_spin_orbit_eV_per_atom": 0.026, "band_gap_with_spin_orbit_eV": 0.0, "states_at_fermi_level_with_spin_orbit_per_eV_per_atom": 0.45, "dimensions_of_bonding": 3, "is_polar": false, "nearest_neighbours_Å": {"In–In": 3.24, "Mg–In": 3.24, "In–Bi": 3.31}, "neighbours": {"Mg": "12 In (8 at 3.24 and 4 at 3.51 Å) [cuboctahedron]", "In1": "8 In at 3.24 Å and 4 Mg at 3.51 Å [cuboctahedron]", "In2 and In3": "8 In at 3.33 to 3.40 Å and 4 Bi at 3.51 to 3.52 Å [cuboctahedron]", "In4": "2 Mg at 3.24 Å, 8 In (2 at 3.24, 2 at 3.40 and 4 at 3.51 Å) and 2 Bi at 3.31 Å [cuboctahedron]", "In5": "8 In (2 at 3.33, 2 at 3.37 and 4 at 3.51 Å) and 4 Bi (2 at 3.37 and 2 at 3.43 Å) [cuboctahedron]", "Bi1 and Bi2": "12 In at 3.31 to 3.52 Å [cuboctahedron]"}, "lowest_mixture_of_other_formulas": [{"formula": "In", "space_group": "Cmce", "share_of_atoms": 0.604, "formation_energy_eV_per_atom": -0.019, "lies_below_the_elements_reference": true, "structure_is_by_analogy": true}, {"formula": "InBi", "space_group": "F-43m", "share_of_atoms": 0.292, "formation_energy_eV_per_atom": -0.087, "structure_is_from": "the Materials Project"}, {"formula": "Mg3Bi2", "space_group": "Ia-3", "share_of_atoms": 0.104, "formation_energy_eV_per_atom": -0.324, "structure_is_from": "the Materials Project"}], "energy_above_that_mixture_meV_per_atom": 95}, "structure": {"cell": {"a": 4.967, "c": 17.803}, "sites": [["Mg", "1a", 0, 0, 0], ["In", "1c", 0.5, 0.5, 0], ["In", "1d", 0.5, 0.5, 0.5], ["In", "2h", 0.5, 0.5, 0.2474], ["In", "4i", 0, 0.5, 0.1166], ["In", "4i", 0, 0.5, 0.3719], ["Bi", "1b", 0, 0, 0.5], ["Bi", "2g", 0, 0, 0.2394]], "relaxed_in": "r²SCAN", "before_relaxation": {"source": "a calculated one from the Alexandria database", "space_group": "P4/mmm", "cell": {"a": 4.948, "c": 18.388}, "sites": [["Mg", "1a", 0, 0, 0], ["In", "1c", 0.5, 0.5, 0], ["In", "1d", 0.5, 0.5, 0.5], ["In", "2h", 0.5, 0.5, 0.2445], ["In", "4i", 0, 0.5, 0.1159], ["In", "4i", 0, 0.5, 0.3711], ["Bi", "1b", 0, 0, 0.5], ["Bi", "2g", 0, 0, 0.241]]}}, "notes_on_the_results": {"notes": ["The values with spin–orbit coupling rest on a further run, with no atom moved. All the others leave it out. The coupling's change in the states at the Fermi level is only rough, above all near a band's edge, since its tetrahedra aren't corrected for the bands' curvature.", "The InBi in the mixture lies 63 meV per atom below a measured form, which is in space group P4/nmm (COD 9008957).", "No lower state came from starting with parallel or opposed spins."]}, "run_times": {"relaxation_and_ground_state": ["The learned potential PET-MAD, first guess at the structure, which DFT may not use (16 atoms): 14 s on 4 vCPUs (AMD EPYC).", "r²SCAN single point, 8 runs (16 atoms): from 13 s (72 k-points, light settings) to 22 s (72 k-points, spin-polarised, light settings) on 4 vCPUs (AMD EPYC), summing to 2.3 min.", "r²SCAN single point, 7 runs (spin-polarised, light settings): from 9 s (16 atoms, 100 k-points) to 21 s (32 atoms, 75 k-points) on 16 vCPUs, summing to 96 s.", "r²SCAN relaxation, 6 runs (16 atoms): from 8 s (98 k-points, 2 steps) to 47 s (486 k-points, 7 steps) on 16 vCPUs (AMD EPYC), summing to 2.4 min.", "r²SCAN relaxation (16 atoms, 32 k-points, 6 steps): 22 s on 4 vCPUs (AMD EPYC).", "r²SCAN single point with band energies (16 atoms, 128 k-points, bands at 79 k-points): 19 s on 16 vCPUs (AMD EPYC).", "r²SCAN single point with density of states (16 atoms, 50 k-points, 400-point k-mesh for the density of states): 11 s on 16 vCPUs (AMD EPYC).", "r²SCAN+SOC single point with density of states (16 atoms, 50 k-points, 400-point k-mesh for the density of states): 31 s on 16 vCPUs (AMD EPYC).", "Together these used 93 vCPU-minutes."]}}